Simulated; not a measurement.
{"formula": "FrAuPuSe3", "space_group": "Cmcm", "property": "relaxed structure and formation energy", "method": {"name": "r²SCAN+rVV10", "program": "dft", "known_error": "On compounds of Pa to Cm in our tests, with or without rVV10, it missed over 50 measured formation enthalpies by 0.07 to 0.08 eV per atom and 147 volumes by 2.2% on average."}, "notes": ["DFT took every step of the relaxation. No distortion of lower symmetry was looked for, except any that an order of spins or orbitals brings, so the crystal may be unstable against one.", "The values with spin–orbit coupling rest on a further run, with no atom moved and the spins started along c. All the others leave it out. With Pa to Cm we haven't tested the coupling's effect on the formation energy against measurement, and it can differ much between functionals and between programs.", "The hull is built from a list of measured and predicted phases of these elements, in the same method. Most of those were relaxed by a learned potential and then loosely by DFT, which in a few left the potential's cell as it was.", "The density takes Pu's mass number as 244.", "A label such as Se1 counts that element's sites, in the structure's order.", "Our list of phases has no other structure of this formula, so none was compared.", "Nearly all the compounds of Fr from which the hull is built are copies of like elements' compounds, so a missing competing phase is likelier than usual.", "A partly filled 5f shell has several states in r²SCAN, and a calculation can end in one that is up to 0.1 eV per atom above the lowest, with another gap and another ranking of the magnetic orders.", "The moments on plutonium are the spins alone, without the orbital moment, which opposes the spin and is usually as large or larger. The real moments on plutonium, and their order, may be quite different, or they may vanish. With five 5f electrons plutonium's real moment is about 1 μB at most, and with six it is zero, so a larger spin here doesn't mean a larger real moment.", "Francium and plutonium have no stable isotopes, so this crystal is radioactive.", "r²SCAN+rVV10 can choose the wrong magnetic order, or give one to a crystal that really has none."], "caution": "Some of these results are doubtful; see the notes after them.", "values": {"formation_energy_eV_per_atom": -1.273, "energy_above_hull_meV_per_atom": 0, "band_gap_eV": 0.18, "gap_is_direct": false, "least_direct_gap_eV": 0.43, "density_g_per_cm3": 8.23, "volume_Å3_per_atom": 30.28, "magnetic_order": "antiferromagnetic", "kind_of_order_is_decided_in_this_method": false, "net_moment_μB_per_formula_unit": 0.0, "formation_energy_with_spin_orbit_eV_per_atom": -1.276, "band_gap_with_spin_orbit_eV": 0.15, "dimensions_of_bonding": 3, "is_polar": false, "nearest_neighbours_Å": {"Au–Se": 2.54, "Pu–Se": 2.84, "Fr–Se": 3.68}, "neighbours": {"Fr": "8 Se (2 at 3.68, 2 at 3.73 and 4 at 3.79 Å)", "Au": "4 Se (2 at 2.54 and 2 at 2.68 Å) [AuSe₄ tetrahedron, angles 104 to 126°]", "Pu": "6 Se (2 at 2.84 and 4 at 2.86 Å) [PuSe₆ octahedron, angles 85 to 95°]", "Se1": "2 Au at 2.68 Å, 2 Pu at 2.84 Å and 2 Fr at 3.68 Å", "Se2": "1 Au at 2.54 Å, 2 Pu at 2.86 Å and 3 Fr (1 at 3.73 and 2 at 3.79 Å)"}, "shortest_distances_of_other_pairs_Å": {"Au–Pu": 3.5, "Fr–Au": 3.94}, "lowest_mixture_of_other_formulas": [{"formula": "PuSe2", "space_group": "P2_1/c", "share_of_atoms": 0.3, "formation_energy_eV_per_atom": -1.658, "structure_is_by_analogy": true}, {"formula": "FrPuSe2", "space_group": "P6_3/mmc", "share_of_atoms": 0.267, "formation_energy_eV_per_atom": -1.785, "structure_is_by_analogy": true}, {"formula": "Fr2Au2Se3", "space_group": "C2/c", "share_of_atoms": 0.233, "formation_energy_eV_per_atom": -0.734, "structure_is_by_analogy": true}, {"formula": "FrAu3Se2", "space_group": "P-3m1", "share_of_atoms": 0.2, "formation_energy_eV_per_atom": -0.461, "structure_is_by_analogy": true}], "energy_above_that_mixture_meV_per_atom": -36}, "structure": {"cell": {"a": 4.229, "b": 15.982, "c": 10.754}, "sites": [["Fr", "4c", 0, 0.2538, 0.25], ["Au", "4c", 0, 0.5455, 0.25], ["Pu", "4a", 0, 0, 0], ["Se", "4c", 0, 0.9422, 0.25], ["Se", "8f", 0, 0.3824, 0.5391]], "relaxed_in": "r²SCAN+rVV10", "before_relaxation": {"source": "a guess, made by putting other elements into another crystal's structure, with its cell estimated from like compounds, by learned potentials and a fit to DFT's volumes", "space_group": "Cmcm", "cell": {"a": 4.258, "b": 16.293, "c": 10.876}, "sites": [["Fr", "4c", 0, 0.2565, 0.25], ["Au", "4c", 0, 0.5485, 0.25], ["Pu", "4a", 0, 0, 0], ["Se", "4c", 0, 0.9454, 0.25], ["Se", "8f", 0, 0.3825, 0.5387]]}}, "notes_on_the_results": {"notes": ["Through its 4 Se, Au shares edges with 4 Pu, and corners with 2 Au (Au–Se–Au 104°). Through its 6 Se, Pu shares edges with 4 Au and 2 Pu, and corners with 2 Pu (Pu–Se–Pu 142°). That count leaves out Fr.", "The formation energy is relative to bcc Fr (a calculated form, as the solid has never been made), fcc Au, distorted δ-Pu (not its usual form, antiferromagnetic in r²SCAN+rVV10, unlike the real metal) and trigonal Se.", "The relaxed crystal is itself among the listed phases, one built by analogy with a form of CsAuUSe₃.", "The magnetic order is undecided, since the lowest states are too close to rank with confidence.", "Its gap is called direct or indirect in the zone of the magnetic cell, which is twice as large as the crystal's primitive cell and folds its bands. r²SCAN puts the filled 5f levels of plutonium too high and the empty ones too low, so the real gap may be much wider than r²SCAN's.", "Spin–orbit coupling changes the gap by at most a third, and on average narrows the direct gaps by under a third of the least one, so the bands are taken not to be inverted by it. Its band edges weren't searched for again with spin–orbit coupling, so its gap with that may be too wide.", "A run with spin–orbit coupling can settle in several states, so it was started both afresh and from the saved density of a run without the coupling. The start from the density gives the values with the coupling, since it ended 13 meV per Pu atom below the fresh start, which had a gap of 0.20 eV. These starts can't rule out a still lower state. Each run that read the density was on the DFT code, and its time includes a repeat of the run that saved it."]}, "run_times": {"relaxation_and_ground_state": ["r²SCAN+rVV10 single point, with its SCF unconverged (12 atoms, 48 k-points, spin-polarised): 8.0 min on 4 vCPUs (Intel Xeon).", "r²SCAN+rVV10 single point, 14 runs (spin-polarised): from 40 s (12 atoms, 48 k-points, light settings) to 9.1 min (24 atoms, 60 k-points) on 16 vCPUs, summing to 63 min.", "r²SCAN+rVV10 single point, 2 runs (12 atoms, 48 k-points, spin-polarised, light settings): 3.5 to 3.6 min each on 4 vCPUs (Intel Xeon).", "r²SCAN+rVV10 relaxation, 3 runs (spin-polarised): from 4.6 min to 12 min (both of those: 24 atoms, 36 k-points, 2 steps) on 16 vCPUs, summing to 23 min.", "r²SCAN+rVV10 single point with band energies, 4 runs (24 atoms, spin-polarised): from 2.4 min (20 k-points, bands at 14 k-points) to 5.2 min (60 k-points, bands at 65 k-points) on 16 vCPUs (Intel Xeon), summing to 16 min.", "r²SCAN+rVV10+SOC single point with band energies, with its SCF unconverged (24 atoms, 20 k-points, bands at 14 k-points): 61 min on 16 vCPUs (Intel Xeon).", "r²SCAN+rVV10+SOC single point with band energies (24 atoms, 20 k-points, bands at 14 k-points): 44 min on 32 vCPUs (Intel Xeon).", "r²SCAN+rVV10+SOC single point with band energies (24 atoms, 20 k-points, bands at 14 k-points): 35 min on 16 vCPUs (Intel Xeon).", "Together these used 77 vCPU-hours."]}}